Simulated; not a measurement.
{"formula": "Zr3NiPdAuZn3", "space_group": "P-6", "property": "electric field gradients and quadrupole couplings", "method": {"name": "r²SCAN", "program": "our DFT code", "known_error": "These runs use's own PAW data, which differ from the ground state's."}, "notes": ["The gradients are for atoms at rest. Vzz is the tensor's principal value of largest size. A coupling is the size of eQVzz/h, for the isotope's tabulated quadrupole moment Q (Stone, IAEA, INDC(NDS)-0833, 2021).", "Spin–orbit coupling is left out, which can move the gradients at and beside Au. In our tests it moved some heavy elements' by next to nothing, and Bi's in Bi₂Se₃ by over half."], "caution": "Some of these results are doubtful; see the notes after them.", "structure": {"cell": {"a": 7.133, "c": 3.46}, "sites": [["Zr", "3j", 0.0662, 0.3199, 0], ["Ni", "1b", 0, 0, 0.5], ["Pd", "1d", "1/3", "2/3", 0.5], ["Au", "1e", "2/3", "1/3", 0], ["Zn", "3k", 0.3886, 0.3282, 0.5]], "relaxed_in": "r²SCAN", "starting_structure": "a calculated one from the Open Quantum Materials Database"}, "values": {"sites": {"Zr": {"Vzz_1e21_V_per_m2": 2.61, "asymmetry": 0.53, "isotope": "91Zr", "quadrupole_coupling_size_MHz": 11.1, "highest_NQR_line_MHz": 3.17}, "Ni": {"Vzz_1e21_V_per_m2": 5.8, "asymmetry": 0.0, "isotope": "61Ni", "quadrupole_coupling_size_MHz": 22.7, "highest_NQR_line_MHz": 11.4}, "Pd": {"Vzz_1e21_V_per_m2": 14.8, "asymmetry": 0.0, "isotope": "105Pd", "quadrupole_coupling_size_MHz": 236, "highest_NQR_line_MHz": 70.9}, "Au": {"Vzz_1e21_V_per_m2": 16.5, "asymmetry": 0.0, "Vzz_axis": "along c", "isotope": "197Au", "quadrupole_coupling_size_MHz": 218, "highest_NQR_line_MHz": 109}, "Zn": {"Vzz_1e21_V_per_m2": -2.45, "asymmetry": 0.88, "isotope": "67Zn", "quadrupole_coupling_size_MHz": 7.24, "highest_NQR_line_MHz": 1.95}}}, "ground_state": {"method": "r²SCAN", "program": "our DFT code", "energy_above_hull_meV_per_atom": 8, "magnetic_order": "none"}, "notes_on_the_results": {"notes": ["By Löwdin's projections in our DFT code, Au's d orbitals hold 9.64 electrons, and dxy + dx²−y² − (dxz + dyz)/2 − dz² is −0.06, with z along the axis of Vzz. These counts move charge from anions to cations, so they compare only between sites with like neighbours, and to about 0.03 electron. A positive imbalance makes Vzz more positive, but uneven p orbitals, which aren't counted, often outweigh it.", "The gradient at Pd is what is left of large parts that cancel. In our repeats of gradients over 0.3 × 10²¹ V/m² that passed our other checks, our DFT code's and VASP's sizes differed by over a quarter at 3 of 36 sites of Pd.", "The gradient at Au is less sure than the known error says. Those of linear gold(I) were 11 to 38% too small, and those of square-planar gold(III) up to 1.9 mm/s off, most of all where the measured one is near zero.", "The gradient at Ni is less sure than the known error says. In our repeats of gradients over 0.3 × 10²¹ V/m² that passed our other checks, our DFT code's and VASP's sizes differed by over a quarter at 17 of 48 sites of Ni, against 4% of the sites of most other elements.", "At Zr, Ni, Pd and Zn, a coarser mesh of k-points may change the gradient by up to a quarter, or by 0.04 × 10²¹ V/m² where it is small.", "Where the asymmetry is near 1, Vzz's sign and axis say little."]}, "run_times": {"this_property": ["Our DFT code, r²SCAN single point with electric field gradients (9 atoms, 3,456 k-points): 4.8 min on 4 vCPUs (Intel Xeon).", "Our DFT code, r²SCAN single point with electric field gradients on a coarser k-mesh as a check (9 atoms, 1,458 k-points): 86 s on 4 vCPUs (Intel Xeon).", "Our DFT code, r²SCAN single point (9 atoms, 686 k-points): 74 s on 4 vCPUs (Intel Xeon).", "Together these used 30 vCPU-minutes."]}}